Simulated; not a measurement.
{"formula": "TiNb2Ir", "space_group": "P4_2/mmc", "property": "relaxed structure and formation energy", "method": {"name": "r²SCAN", "program": "dft", "known_error": "On alloys and other crystals with few anions or none in our tests, it missed measured formation enthalpies by 0.05 eV per atom and volumes by 1.5% on average. Its competing phases and elements may have used any of our builds. Put on one zero, their energies agreed within 0.13 meV per atom in nine of ten, but about one magnetic run in fifty ended in another state."}, "notes": ["A learned potential took the relaxation's first steps, and DFT finished it. No distortion of lower symmetry was looked for, except any that an order of spins or orbitals brings, so the crystal may be unstable against one.", "The values with spin–orbit coupling rest on a further run, with no atom moved and the spins started along c. All the others leave it out.", "The hull is built from a list of measured and predicted phases of these elements, in the same method. Most of those were relaxed by a learned potential and then loosely by DFT, which in a few left the potential's cell as it was.", "In our tests the cohesive energies of 22 transition metals missed by 0.4 eV per atom on average, and a compound carries its elements' errors in proportion.", "The states at the Fermi level are averaged over about 0.1 eV.", "The formation energy is relative to ω-Ti (lower in r²SCAN than its usual form), bcc Nb and fcc Ir."], "caution": "Some of these results are doubtful; see the notes after them.", "values": {"formation_energy_eV_per_atom": -0.556, "energy_above_hull_meV_per_atom": 0, "cohesive_energy_eV_per_atom": 6.72, "band_gap_eV": 0.0, "states_at_fermi_level_per_eV_per_atom": 0.55, "unenhanced_sommerfeld_coefficient_mJ_per_K2_per_mol_of_atoms": 1.29, "density_g_per_cm3": 10.64, "volume_Å3_per_atom": 16.62, "magnetic_order": "antiferromagnetic", "kind_of_order_is_decided_in_this_method": false, "net_moment_μB_per_formula_unit": 0.0, "formation_energy_with_spin_orbit_eV_per_atom": -0.565, "band_gap_with_spin_orbit_eV": 0.0, "states_at_fermi_level_with_spin_orbit_per_eV_per_atom": 0.55, "dimensions_of_bonding": 3, "is_polar": false, "nearest_neighbours_Å": {"Nb–Nb": 2.54, "Ti–Ti": 2.56, "Nb–Ir": 2.85}, "neighbours": {"Ti": "2 Ti at 2.56 Å (180° apart), 4 Ir at 2.85 Å and 8 Nb at 3.12 Å", "Nb": "6 Nb (1 at 2.54, 1 at 2.55 and 4 at 3.14 Å), 4 Ir (2 at 2.85 and 2 at 2.86 Å) and 4 Ti at 3.12 Å", "Ir": "8 Nb (4 at 2.85 and 4 at 2.86 Å) and 4 Ti at 2.85 Å [icosahedron]"}, "lowest_mixture_of_other_formulas": [{"formula": "Ti3Nb3Ir2", "space_group": "R32", "share_of_atoms": 0.5, "formation_energy_eV_per_atom": -0.582, "structure_is_from": "OQMD"}, {"formula": "TiNb5Ir2", "space_group": "P-4m2", "share_of_atoms": 0.5, "formation_energy_eV_per_atom": -0.529, "structure_is_from": "OQMD"}], "energy_above_that_mixture_meV_per_atom": 0}, "structure": {"cell": {"a": 5.091, "c": 5.129}, "sites": [["Ti", "2e", 0, 0, 0.25], ["Nb", "4k", 0.2495, 0.5, 0.5], ["Ir", "2c", 0, 0.5, 0]], "relaxed_in": "r²SCAN", "before_relaxation": {"source": "a calculated one from the Open Quantum Materials Database", "space_group": "P4_2/mmc", "cell": {"a": 5.135, "c": 5.097}, "sites": [["Ti", "2e", 0, 0, 0.25], ["Nb", "4k", 0.2491, 0.5, 0.5], ["Ir", "2c", 0, 0.5, 0]]}}, "notes_on_the_results": {"notes": ["Another structure of this formula, one from OQMD in space group Ama2, lies 3 meV per atom below the crystal, which counts as a tie, and has nearly the same volume.", "The magnetic order is undecided, since the lowest states are too close to rank with confidence. DFT often gives a metal weak moments that the real one lacks, so this one's may not be real."]}, "run_times": {"relaxation_and_ground_state": ["The learned potential PET-MAD, first guess at the structure, which DFT may not use (8 atoms): 14 s on 4 vCPUs (AMD EPYC).", "r²SCAN single point, 8 runs: from 7 s (8 atoms, 250 k-points, light settings) to 34 s (8 atoms, 768 k-points, spin-polarised) on 4 vCPUs (AMD EPYC), summing to 2.4 min.", "r²SCAN single point, 8 runs (spin-polarised): from 11 s (16 atoms, 5×5×5 k-mesh, light settings) to 27 s (32 atoms, 64 k-points, light settings) on 16 vCPUs (AMD EPYC), summing to 2.1 min.", "r²SCAN relaxation, 4 runs (spin-polarised): from 10 s (8 atoms, 250 k-points, 5 steps) to 60 s (16 atoms, 384 k-points, 4 steps) on 16 vCPUs (AMD EPYC), summing to 2.3 min.", "r²SCAN single point (8 atoms, 250 k-points, spin-polarised, light settings): 55 s on 4 vCPUs (AMD EPYC).", "r²SCAN single point with band energies (16 atoms, 384 k-points, bands at 108 k-points, spin-polarised): 38 s on 16 vCPUs (AMD EPYC).", "r²SCAN single point with density of states (16 atoms, 64 k-points, 512-point k-mesh for the density of states, spin-polarised): 12 s on 16 vCPUs (AMD EPYC).", "r²SCAN+SOC single point with density of states (16 atoms, 64 k-points, 512-point k-mesh for the density of states): 53 s on 16 vCPUs (AMD EPYC).", "Together these used 1.9 vCPU-hours."]}}